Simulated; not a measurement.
{"fragment": "CHCCHCHCHC", "formula": "C6H4", "face": "TiN(100)", "about": "Part of a network of reactions for the thermal atomic layer deposition of TiN on itself. The slab was cut from the crystal at rev-vdW-DF2's lattice (a = 4.230 Å), and is 6.4 Å thick, with its lowest 50% of atoms held and N and Ti outermost. In rev-vdW-DF2 it had the lowest surface energy of 6 endings with the film's own formula, of 6 low-index faces that aren't polar, each in its smallest cell. In rev-vdW-DF2's tests of this slab with Cl, CO and an adatom, a finer k-mesh than the energies' moved an energy of adsorption by up to 0.03 eV (1.4%), a wider cell (where the site was the same) by 0.010 eV (0.5%), and more held layers by 0.12 eV (6.2%), where the percentages are of those energies' mean size. Its low work function can bring the program's warning of density in the vacuum, but 7.5 Å more vacuum moved the energies of NH₃, NH₂ and Br by under 0.001 eV (0.1% of their binding). Vibrations are taken on a rigid slab, so by the reduced mass the stretch of a bond to one of its N, other than H's, can be a quarter or more too low.", "method": "Plane-wave PAW DFT. rev-vdW-DF2 made the structures and vibrations, from starts that learned potentials proposed, and r²SCAN+rVV10, optB88-vdW and RPBE are single points on those structures. optB88-vdW is close kin to rev-vdW-DF2, so their agreement shows little, and RPBE has no dispersion, so it binds large fragments too weakly. A star marks what is adsorbed. Each fragment is alone in its cell on a clean face, where a film that grows is crowded and rough. Energies are electronic, with no zero-point energy unless they say so. The slab is Ti48N48, with its lowest 48 atoms held, in a cell of 1.07 nm² by 25 Å, with a dipole correction. Its k-mesh is 2×2 shifted for structures and 3×3 for energies, which are extrapolated from a Gaussian smearing of 0.2 eV. Each energy had a search for lower electronic states. rev-vdW-DF2's also tested for a magnet, and the other methods have spin only where it found one. Free molecules and solids were relaxed in rev-vdW-DF2 too, in cells and meshes of their own, and each method has one cutoff for them and the slab. Atoms count as bonded within 1.22 times the sum of their covalent radii plus 0.1 Å, and hollows of different stacking aren't told apart. Wavenumbers are with the slab held still, so by the reduced mass the stretch of a bond to one of its atoms is too low, by up to about half where that atom is much the lighter.", "search": "The learned potential PET-MAD relaxed 112 starts, which were made by docking it at random sites. It then tried 96 changes to the lowest. Another learned potential relaxed 144 more starts. DFT relaxed 5 of the proposed structures.", "known_errors": ["Against 9 binding energies of H, O and small molecules on Ru, Rh and Ir, derived from measurements, the mean absolute error was 0.33 eV (29% of the mean size) in rev-vdW-DF2, 0.49 (43%) in r²SCAN+rVV10, 0.33 (29%) in optB88-vdW and 0.29 (25%) in RPBE. In rev-vdW-DF2, all of them were too strong. RPBE's error is mostly that of NH₃ and two alkanes, which it binds too weakly or not at all. In rev-vdW-DF2, 7 differences between them of over 0.2 eV (0.61 on average) were 25% off, and 100% had the right sign. So rev-vdW-DF2 missed our pass mark (0.2 eV and 25%, with differences under 50% off and 85% right in sign). Trends between faces are barely tested. No measured case had a halogen, a precursor or a large ligand, or was on Mo or a compound.", "A random 75 early fragments were searched again, about three times as hard and from another seed. In rev-vdW-DF2 that found a state over 0.1 eV lower (3% of a mean formation energy) in 6 of them, by at most 0.8 eV. The larger ones among them had had about 50 to 65 starts on PET-MAD, where later ones have 112."], "first_starts_that_became_something_else_on_PET-MAD": {"cyclo[CCHCCHCHCH]*": 6, "cyclo[CCH(CHCCH)CH]*": 5, "cyclo[C(CH)CCHCHCH]*": 3, "CHCCHCHCCH*": 2, "others": 2}, "formation_energy_eV": {"reaction": "6 CH4(g) → CHCCHCHCHC* + 10 H2(g)", "rev-vdW-DF2": 9.22, "r²SCAN+rVV10": 10.01, "optB88-vdW": 9.03, "RPBE": 11.13, "range": "2.10 eV, 21% of their mean size (0.98 eV without RPBE)", "signs": "agree"}, "in_rev-vdW-DF2": {"bonded": "C to 1 N and 2 Ti; C to 1 Ti (×3)", "bonds_to_the_slab_Å": {"C1–N(s)": [1.4], "C1–Ti(s)": [2.04, 2.3], "C2–Ti(s)": [2.46], "C6–Ti(s)": [2.58], "C9–Ti(s)": [2.28]}, "own_bonds_Å": {"C1–C2": 1.42, "C2–C4": 1.39, "C4–C6": 1.44, "C6–C8": 1.37, "C8–C9": 1.27}, "bader_charge_e": -0.74, "bader_charges_e": {"C1": -0.1, "C2": -0.13, "C4": -0.04, "C6": -0.08, "C8": -0.37, "C9": -0.18}, "work_function_eV": {"clean": 3.17, "with_it": 3.56}, "d_band_centre_of_the_bonded_atoms_when_clean_eV": 0.79, "largest_move_of_a_slab_atom_Å": 0.2, "wavenumbers_cm-1": "104 136 145 196 235 288 324 405 481 502 552 577 634 714 752 769 805 864 1020 1076 1178 1238 1264 1409 1472 1887 2961 3015 3047 3140", "poses_and_their_eV_above_it_on_the_structures_mesh": [["C to 1 N and 2 Ti; C to 1 Ti (×3)", 0.0], ["C to 1 N and 2 Ti; C to 1 Ti (×3)", 0.19], ["C to 1 N and 2 Ti; C to 1 Ti (×2)", 0.2], ["C to 1 N and 2 Ti (×2); C to 1 Ti", 0.56]], "structure_Å": "C1 0.00 0.00 1.23; C2 0.95 -0.25 2.25; H3 1.34 0.64 2.75; C4 1.44 -1.49 2.67; H5 2.35 -1.48 3.27; C6 0.85 -2.77 2.42; H7 -0.25 -2.88 2.38; C8 1.66 -3.87 2.47; C9 2.55 -4.75 2.27; H10 3.08 -5.45 2.92; Ti(s) -0.66 1.42 -0.09; Ti(s) 1.91 -0.34 -0.02; N(s) -0.25 -0.87 0.16; Ti(s) 0.24 -2.94 -0.08; Ti(s) 2.71 -4.51 0.01"}, "run_times": ["a search for a fragment's poses with the learned potential PET-MAD (106 atoms): 536 s on 16 vCPUs (AMD EPYC).", "relaxations with a learned potential, and not DFT (106 atoms): 24 s on one shared H100.", "rev-vdW-DF2 relaxation of a slab, 6 runs (96 to 106 atoms): 72 to 251 s each on 16 vCPUs (AMD EPYC, Intel Xeon).", "rev-vdW-DF2 single point on a slab, with a search for lower electronic states, 3 runs (96 to 106 atoms): 53 to 339 s each on 16 vCPUs (AMD EPYC, Intel Xeon).", "r²SCAN+rVV10 single point on a slab, with a search for lower electronic states, 2 runs (96 to 106 atoms): 141 to 217 s each on 16 vCPUs (AMD EPYC, Intel Xeon).", "optB88-vdW single point on a slab, with a search for lower electronic states, 2 runs (96 to 106 atoms): 53 to 70 s each on 16 vCPUs (AMD EPYC).", "RPBE single point on a slab, with a search for lower electronic states, 2 runs (96 to 106 atoms): 52 to 125 s each on 16 vCPUs (AMD EPYC, Intel Xeon).", "rev-vdW-DF2 force constants of an adsorbate by finite differences in the DFT code, 2 runs (106 atoms): 616 to 672 s each on 16 vCPUs (AMD EPYC, Intel Xeon)."]}